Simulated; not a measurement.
{"material": "amorphous SiO₂/largely crystalline HfO₂ with an oxide layer of 75% Ge and 25% Ca", "family": "dipole layers between amorphous silica and largely crystalline hafnia", "design": {"dopant": "Ge", "codopant": "Ca", "share": 25}, "added_cations_1e14_per_cm2": {"Ca": 1.81, "Ge": 5.44}, "method": "Learned potentials made this structure. NEP89 quenched the two films, and PET-MAD relaxed them, and then, with every mass set to 25 u, melted the middle of the stack at 5000 K, held it at 3200 K for 4.5 ps, cooled it to 1400 K in 9 ps and then to 100 K, and relaxed it. r²SCAN at 500 eV (PAW, Γ point, dipole correction) then relaxed it for up to 12 steps, towards 0.12 eV/Å. Atoms tagged 0 stayed where the potentials put them, and those tagged 2 moved as one body. The undoped stacks' and crystalline oxides' values were calculated beforehand in the DFT code, with the same PAW files. A threshold shift is the vacuum step of a blank, which is the same stack with a layer of HfO₂, less this stack's.", "check_against_measurements": "This method missed its check: for six elements, differences between mean shifts were 0.32 V off, where 0.25 was allowed and predicting no change gives 0.44. That supports a large change's direction, and not its size. The other quantities are unchecked. No measured shift was compared for Ca. No measured shift was compared for Ge.", "limits": "There is no silicon channel, gate metal or fixed charge, and the layer was put at the interface by hand. The potentials have no explicit long-range electrostatics. PET-MAD's energies favour large dipoles more than r²SCAN's do, so it probably exaggerates differences between layers. The slab's free faces can set its gap. The melt's height is fixed by an assumed volume for each oxide, which the added thickness mostly repeats.", "note": "This is one small glass. Its step scatters from glass to glass by 0.6 to 1.2 V, depending on the layer, so only the mean of many is a prediction. A state's shares are as the DFT code divides it among the atoms, and another division would give other shares.", "zero_of_the_shifts": "The blank only adds HfO₂ to HfO₂, which should shift nothing, yet its vacuum step lies 0.26 ± 0.05 V from that of the stack with no layer, for an unknown cause. So the zero of these shifts is unsure by about that much, and those from the blank were mostly more negative than the measured ones. This layer's mean shift is negative from the blank and positive from the stack with no layer, so the calculation doesn't show which way it moves a threshold.", "threshold_shift_of_all_cells_V": {"mean": -0.26, "standard_error": 0.087, "cells": 128, "mean_from_the_stack_with_no_layer": 0.005}, "r2SCAN": {"vacuum_step_hafnia_less_silica_eV": -2.339, "slab_gap_eV": 3.307, "highest_filled_state_shares": {"O": 0.95, "Si": 0.04, "Hf": 0.0, "Ge": 0.0, "Ca": 0.02}, "lowest_empty_state_shares": {"O": 0.49, "Si": 0.01, "Hf": 0.35, "Ge": 0.14, "Ca": 0.0}, "threshold_shift_V": 0.911, "largest_force_left_eV_per_angstrom": 0.075, "dopants": {"Ca": {"effective_coordination_number": 3.79, "oxygen_bond_angstrom": 2.292, "share_of_its_oxygens_on_Si": 0.5, "share_of_its_oxygens_on_Hf": 0.4}, "Ge": {"effective_coordination_number": 4.1, "oxygen_bond_angstrom": 1.76, "share_of_its_oxygens_on_Si": 0.32, "share_of_its_oxygens_on_Hf": 0.5}}, "Si_O_Si_bridges": 43, "oxygens_on_one_Si": 10, "O_O_bonds": 0}, "structure_from_the_learned_potentials": {"cell_angstrom": [10.5, 10.5, 29.0], "elements": "O Si Si Si O O O Si O O O Si Si O Si O Si Si Si O Si O O Si O O O Si Si O O O O O Si O O Si O O Si O O O O Si O O Si O O O O Si O Si O O O Si Si O O Si O O O O O O O O O O O O O O O Hf O O O Hf O O O Hf O O Hf O Hf O O O O Hf O O O Hf O O Hf O O Hf Hf Hf O O O Hf O Hf O O O O O Hf Hf Hf Hf O O O Hf Hf O O Hf O O O Hf Hf Hf O Hf O O O O Ge Ca Ge Ca O Ge O Ge O O O O Ge O O O O O Ge O O", "tags": "0011110000011011100100011010011000111010011111001101010011111000110111101221211111121212122121112112222112212112212122121212211112221222112122211111111111111111111111", "positions_angstrom": [[3.377, 3.662, 5.915], [4.443, 4.417, 6.899], [7.181, 6.625, 9.106], [1.332, 1.151, 11.537], [8.25, 1.443, 11.309], [9.606, 6.741, 11.868], [4.053, 10.207, 8.363], [3.452, 9.07, 7.361], [10.32, 10.194, 5.728], [0.429, 7.787, 7.012], [9.6, 4.135, 7.226], [5.728, 9.428, 11.866], [3.976, 0.349, 9.876], [0.727, 4.237, 5.271], [5.816, 3.78, 13.676], [4.881, 1.675, 9.645], [9.66, 7.786, 10.687], [1.226, 7.245, 8.36], [0.24, 4.218, 8.345], [2.867, 4.654, 13.311], [5.361, 7.169, 6.843], [0.87, 9.965, 8.183], [9.397, 2.346, 5.238], [8.406, 10.409, 10.682], [0.308, 1.084, 10.277], [4.699, 8.564, 6.456], [9.411, 9.304, 11.337], [9.644, 3.925, 5.639], [10.428, 0.563, 8.858], [1.066, 2.732, 11.924], [8.887, 10.492, 9.149], [4.219, 6.012, 6.776], [7.773, 5.666, 7.871], [6.551, 6.678, 5.851], [2.894, 4.915, 11.696], [6.469, 3.394, 10.486], [10.233, 3.643, 9.712], [0.819, 9.331, 6.683], [5.712, 5.233, 12.931], [2.749, 7.837, 8.198], [1.814, 3.294, 6.118], [2.686, 0.918, 10.657], [1.015, 0.305, 12.812], [5.803, 10.405, 13.189], [7.17, 3.12, 13.065], [5.422, 6.359, 11.744], [6.019, 4.172, 6.506], [0.948, 5.666, 8.456], [1.076, 7.494, 15.596], [4.452, 9.712, 10.929], [9.992, 1.498, 7.605], [8.425, 7.492, 9.604], [1.41, 1.772, 5.707], [4.858, 3.274, 9.828], [2.364, 9.515, 6.232], [7.235, 5.285, 6.361], [1.163, 7.202, 17.216], [3.772, 3.755, 10.947], [0.523, 7.794, 9.748], [0.171, 3.883, 11.239], [7.717, 2.958, 11.53], [4.112, 3.984, 8.423], [5.928, 7.349, 8.371], [10.37, 1.303, 6.024], [6.401, 6.055, 10.468], [1.314, 5.081, 11.279], [1.483, 3.366, 7.716], [4.304, 9.375, 16.919], [5.728, 7.855, 12.3], [9.312, 1.727, 16.179], [3.818, 6.24, 11.43], [8.346, 4.826, 5.245], [10.289, 1.599, 18.563], [3.423, 5.329, 21.945], [10.422, 0.078, 21.942], [8.293, 1.247, 20.029], [6.922, 7.856, 21.755], [5.228, 3.937, 20.05], [6.816, 4.068, 17.828], [3.378, 7.794, 19.679], [5.19, 6.649, 20.169], [1.711, 1.613, 20.127], [1.884, 9.074, 19.37], [10.423, 3.855, 23.331], [4.941, 9.105, 19.625], [8.671, 2.561, 23.702], [8.706, 3.911, 19.529], [1.672, 1.192, 22.224], [5.465, 1.331, 15.835], [5.172, 7.814, 23.71], [3.423, 3.854, 23.327], [8.648, 7.019, 20.055], [5.174, 1.191, 22.225], [0.774, 3.528, 17.471], [1.681, 6.682, 20.088], [5.276, 1.353, 20.044], [3.421, 2.603, 21.741], [8.652, 0.468, 17.964], [8.397, 9.894, 16.237], [1.676, 5.002, 23.761], [3.422, 0.076, 21.939], [8.673, 6.447, 22.242], [1.672, 2.561, 23.695], [3.378, 0.984, 18.33], [1.826, 5.33, 17.882], [8.673, 10.258, 23.758], [10.423, 5.331, 21.949], [6.817, 7.973, 19.653], [10.422, 9.111, 23.337], [1.367, 0.284, 18.52], [7.147, 9.622, 18.587], [5.173, 2.56, 23.697], [10.415, 2.606, 21.744], [8.497, 5.437, 18.024], [5.173, 5.0, 23.76], [10.498, 7.675, 19.25], [10.414, 7.858, 21.756], [8.67, 7.815, 23.717], [0.526, 3.433, 14.661], [6.921, 2.604, 21.742], [6.026, 3.99, 15.284], [8.672, 1.194, 22.227], [7.005, 2.733, 19.685], [5.175, 6.443, 22.238], [6.924, 3.853, 23.33], [10.043, 9.602, 18.652], [6.723, 1.629, 17.866], [10.438, 5.504, 18.771], [5.237, 0.049, 18.266], [3.423, 9.11, 23.334], [6.925, 5.33, 21.947], [1.674, 10.256, 23.756], [0.203, 3.249, 19.608], [5.172, 10.256, 23.756], [1.67, 7.815, 23.709], [8.674, 5.002, 23.762], [5.216, 5.247, 18.579], [3.59, 2.58, 19.603], [6.923, 9.109, 23.336], [2.157, 4.055, 19.486], [1.673, 6.444, 22.239], [6.924, 0.076, 21.942], [3.42, 7.854, 21.753], [6.722, 6.558, 18.199], [9.104, 3.922, 11.82], [10.106, 3.257, 16.182], [8.918, 5.812, 13.652], [8.686, 8.197, 16.028], [10.447, 0.225, 14.675], [3.593, 6.364, 18.201], [1.76, 4.716, 14.625], [7.824, 7.14, 15.047], [5.838, 2.897, 16.68], [6.942, 9.772, 10.883], [9.039, 4.648, 16.271], [9.102, 7.381, 17.567], [2.454, 8.182, 15.114], [4.88, 1.01, 14.18], [3.36, 0.238, 14.465], [2.614, 4.918, 16.092], [10.326, 8.469, 15.271], [0.724, 6.177, 14.661], [4.41, 3.43, 17.667], [3.007, 9.696, 15.817], [1.557, 10.441, 16.52], [4.69, 2.6, 13.46]]}, "structure_after_r2SCAN": {"cell_angstrom": [10.5, 10.5, 29.0], "elements": "O Si Si Si O O O Si O O O Si Si O Si O Si Si Si O Si O O Si O O O Si Si O O O O O Si O O Si O O Si O O O O Si O O Si O O O O Si O Si O O O Si Si O O Si O O O O O O O O O O O O O O O Hf O O O Hf O O O Hf O O Hf O Hf O O O O Hf O O O Hf O O Hf O O Hf Hf Hf O O O Hf O Hf O O O O O Hf Hf Hf Hf O O O Hf Hf O O Hf O O O Hf Hf Hf O Hf O O O O Ge Ca Ge Ca O Ge O Ge O O O O Ge O O O O O Ge O O", "tags": "0011110000011011100100011010011000111010011111001101010011111000110111101221211111121212122121112112222112212112212122121212211112221222112122211111111111111111111111", "positions_angstrom": [[3.377, 3.662, 5.915], [4.443, 4.417, 6.899], [7.206, 6.643, 9.078], [1.389, 1.142, 11.469], [8.243, 1.393, 11.271], [9.634, 6.683, 11.804], [4.053, 10.207, 8.363], [3.452, 9.07, 7.361], [10.32, 10.194, 5.728], [0.429, 7.787, 7.012], [9.6, 4.135, 7.226], [5.766, 9.424, 11.788], [4.009, 0.383, 9.84], [0.727, 4.237, 5.271], [5.827, 3.78, 13.529], [4.965, 1.668, 9.599], [9.674, 7.77, 10.664], [1.226, 7.245, 8.36], [0.24, 4.218, 8.345], [3.004, 4.657, 13.182], [5.361, 7.169, 6.843], [0.87, 9.965, 8.183], [9.397, 2.346, 5.238], [8.401, 10.365, 10.633], [0.286, 1.073, 10.284], [4.699, 8.564, 6.456], [9.384, 9.276, 11.352], [9.644, 3.925, 5.639], [10.428, 0.563, 8.858], [1.13, 2.71, 11.889], [8.91, 10.448, 9.119], [4.219, 6.012, 6.776], [7.773, 5.666, 7.871], [6.551, 6.678, 5.851], [2.965, 4.913, 11.574], [6.549, 3.399, 10.398], [10.236, 3.615, 9.698], [0.819, 9.331, 6.683], [5.728, 5.24, 12.829], [2.749, 7.837, 8.198], [1.814, 3.294, 6.118], [2.701, 1.003, 10.525], [1.136, 0.228, 12.705], [5.997, 10.402, 13.096], [7.195, 3.114, 12.972], [5.445, 6.373, 11.656], [6.019, 4.172, 6.506], [0.948, 5.666, 8.456], [1.162, 7.451, 15.346], [4.443, 9.801, 10.966], [9.992, 1.498, 7.605], [8.451, 7.515, 9.566], [1.41, 1.772, 5.707], [4.927, 3.264, 9.77], [2.364, 9.515, 6.232], [7.235, 5.285, 6.361], [1.283, 7.196, 16.971], [3.871, 3.736, 10.909], [0.541, 7.811, 9.747], [0.225, 3.85, 11.207], [7.766, 2.931, 11.452], [4.112, 3.984, 8.423], [5.928, 7.349, 8.371], [10.37, 1.303, 6.024], [6.467, 6.047, 10.436], [1.373, 5.043, 11.203], [1.483, 3.366, 7.716], [4.37, 9.327, 16.651], [5.723, 7.862, 12.231], [9.383, 1.715, 15.945], [3.858, 6.247, 11.279], [8.346, 4.826, 5.245], [10.439, 1.548, 18.287], [3.57, 5.323, 21.665], [10.568, 0.072, 21.662], [8.446, 1.239, 19.765], [7.068, 7.85, 21.474], [5.373, 3.929, 19.803], [6.944, 4.04, 17.59], [3.515, 7.782, 19.395], [5.331, 6.638, 19.898], [1.852, 1.577, 19.854], [2.014, 9.052, 19.115], [10.569, 3.849, 23.05], [5.077, 9.076, 19.3], [8.818, 2.555, 23.422], [8.848, 3.882, 19.248], [1.819, 1.185, 21.944], [5.524, 1.287, 15.676], [5.318, 7.807, 23.43], [3.57, 3.847, 23.047], [8.778, 7.004, 19.797], [5.321, 1.184, 21.944], [0.862, 3.524, 17.241], [1.825, 6.652, 19.802], [5.411, 1.333, 19.762], [3.568, 2.596, 21.461], [8.788, 0.439, 17.694], [8.507, 9.868, 15.968], [1.823, 4.995, 23.481], [3.569, 0.069, 21.658], [8.819, 6.441, 21.962], [1.818, 2.555, 23.415], [3.508, 0.956, 18.064], [1.937, 5.328, 17.676], [8.819, 10.252, 23.478], [10.57, 5.325, 21.669], [6.955, 7.959, 19.369], [10.568, 9.104, 23.057], [1.512, 0.245, 18.237], [7.278, 9.608, 18.318], [5.319, 2.554, 23.416], [10.562, 2.6, 21.463], [8.625, 5.415, 17.748], [5.32, 4.994, 23.48], [10.625, 7.662, 18.981], [10.56, 7.852, 21.475], [8.816, 7.808, 23.436], [0.67, 3.371, 14.461], [7.068, 2.598, 21.462], [6.048, 3.995, 15.13], [8.818, 1.188, 21.947], [7.138, 2.716, 19.417], [5.321, 6.436, 21.958], [7.07, 3.847, 23.05], [10.182, 9.57, 18.358], [6.87, 1.606, 17.612], [10.546, 5.504, 18.512], [5.352, 0.022, 17.941], [3.569, 9.103, 23.053], [7.071, 5.323, 21.666], [1.82, 10.25, 23.475], [0.326, 3.197, 19.334], [5.318, 10.25, 23.476], [1.816, 7.808, 23.428], [8.821, 4.996, 23.482], [5.345, 5.234, 18.318], [3.721, 2.56, 19.33], [7.069, 9.102, 23.056], [2.272, 4.022, 19.249], [1.819, 6.438, 21.958], [7.07, 0.07, 21.662], [3.567, 7.848, 21.473], [6.853, 6.532, 17.939], [9.166, 3.86, 11.808], [10.216, 3.22, 15.944], [8.919, 5.71, 13.552], [8.76, 8.16, 15.79], [10.396, 0.149, 14.435], [3.725, 6.341, 17.947], [1.878, 4.667, 14.463], [7.839, 7.096, 14.88], [5.949, 2.862, 16.477], [6.935, 9.716, 10.738], [9.15, 4.619, 15.994], [9.214, 7.362, 17.324], [2.53, 8.128, 14.826], [4.982, 0.986, 14.008], [3.471, 0.184, 14.192], [2.744, 4.88, 15.916], [10.394, 8.398, 15.014], [0.813, 6.1, 14.475], [4.522, 3.39, 17.459], [3.084, 9.637, 15.523], [1.651, 10.396, 16.243], [4.728, 2.578, 13.323]]}, "run_times": ["melt and quench of 2 cells with the learned potential PET-MAD, 64 runs (166 atoms): 2,285 to 4,811 s each on 4 vCPUs (AMD EPYC, Intel Xeon).", "r²SCAN relaxation, 128 runs (166 atoms): 95 to 694 s each on 16 vCPUs (AMD EPYC, Intel Xeon).", "HSE06 single point, 4 runs (166 atoms): 393 to 558 s each on 16 vCPUs (AMD EPYC)."]}